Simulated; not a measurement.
{"formula": "Li15Nb16O48", "space_group": "R3", "property": "relaxed structure and formation energy", "method": {"name": "r²SCAN", "program": "dft", "known_error": "On oxides and halides in our tests, it missed measured formation enthalpies by 0.07 eV per atom and volumes by 1% on average. Its competing phases and elements may have used any of our builds. Put on one zero, their energies agreed within 0.13 meV per atom in nine of ten, but about one magnetic run in fifty ended in another state."}, "notes": ["A learned potential took the relaxation's first steps, and DFT finished it. No distortion of lower symmetry was looked for, except any that an order of spins or orbitals brings, so the crystal may be unstable against one.", "The hull is built from a list of measured and predicted phases of these elements, in the same method. Most of those were relaxed by a learned potential and then loosely by DFT, which in a few left the potential's cell as it was.", "In our tests the cohesive energies of 22 transition metals missed by 0.4 eV per atom on average, and a compound carries its elements' errors in proportion.", "The states at the Fermi level are averaged over about 0.1 eV.", "A label such as Li1 counts that element's sites, in the structure's order.", "The formation energy is relative to bcc Li, bcc Nb and O₂ molecules.", "Our list of phases has no other structure of this formula, so none was compared.", "The relaxed crystal is itself among the listed phases, one from the Materials Project.", "Without a U, r²SCAN can turn an insulating oxide or halide with moments into a metal.", "r²SCAN can give a metal moments that are too large, or that the real one lacks, and can choose the wrong order."], "caution": "Some of these results are doubtful; see the notes after them.", "values": {"formation_energy_eV_per_atom": -2.761, "energy_above_hull_meV_per_atom": 24, "cohesive_energy_eV_per_atom": 6.09, "band_gap_eV": 0.0, "states_at_fermi_level_per_eV_per_atom": 0.21, "unenhanced_sommerfeld_coefficient_mJ_per_K2_per_mol_of_atoms": 0.49, "density_g_per_cm3": 4.62, "volume_Å3_per_atom": 10.74, "magnetic_order": "ferromagnetic", "kind_of_order_is_decided_in_this_method": true, "net_moment_μB_per_formula_unit": 1.0, "dimensions_of_bonding": 3, "is_polar": true, "nearest_neighbours_Å": {"Nb–O": 1.86, "Li–O": 2.02}, "neighbours": {"Li1, Li2, Li4 and Li5": "6 O at 2.04 to 2.29 Å [LiO₆ octahedron, uneven bonds, angles 73 to 110°]", "Li3, Li6 and Li7": "6 O at 2.02 to 2.28 Å [LiO₆ octahedron, uneven bonds, angles 73 to 109°]", "Nb1, Nb2, Nb4, Nb5, Nb7 and Nb8": "6 O (3 at 1.87 to 1.89 and 3 at 2.12 to 2.14 Å) [NbO₆ octahedron, uneven bonds, angles 79 to 102°]", "Nb3 and Nb6": "6 O at 1.86 to 2.18 Å [NbO₆ octahedron, uneven bonds, angles 76 to 101°]", "O1, O2, O3, O4, O5, O7, O10, O11, O12, O13, O14, O15 and O16": "2 Nb (1 at 1.87 to 1.89 and 1 at 2.12 to 2.18 Å) and 2 Li at 2.04 to 2.29 Å", "O6": "2 Nb at 1.90 and 2.13 Å and 2 Li at 2.05 and 2.20 Å", "O8": "2 Nb at 1.87 and 2.07 Å and 1 Li at 2.15 Å", "O9": "2 Nb at 1.86 and 2.11 Å and 1 Li at 2.02 Å"}, "shortest_distances_of_other_pairs_Å": {"Li–Nb": 3.0, "Li–Li": 3.7, "Nb–Nb": 3.71}, "lowest_mixture_of_other_formulas": [{"formula": "LiNbO3", "space_group": "R3c", "share_of_atoms": 0.918, "formation_energy_eV_per_atom": -2.797, "structure_is_from": "the Materials Project"}, {"formula": "LiNb3O8", "space_group": "P2_1/c", "share_of_atoms": 0.076, "formation_energy_eV_per_atom": -2.864, "structure_is_from": "the Materials Project"}, {"formula": "O2", "space_group": "C2/m", "share_of_atoms": 0.006, "formation_energy_eV_per_atom": -0.028, "structure_is_from": "the Materials Project"}], "energy_above_that_mixture_meV_per_atom": 24}, "structure": {"cell": {"a": 10.285, "c": 27.79}, "sites": [["Li", "3a", 0, 0, 0], ["Li", "3a", 0, 0, 0.2489], ["Li", "3a", 0, 0, 0.4978], ["Li", "9b", 0.0004, 0.4997, 0.248], ["Li", "9b", 0.0021, 0.5014, 0.7472], ["Li", "9b", 0.003, 0.5005, 0.9971], ["Li", "9b", 0.1654, 0.3316, 0.8311], ["Nb", "3a", 0, 0, 0.1393], ["Nb", "3a", 0, 0, 0.389], ["Nb", "3a", 0, 0, 0.6391], ["Nb", "3a", 0, 0, 0.8885], ["Nb", "9b", 0.0017, 0.5009, 0.6391], ["Nb", "9b", 0.0067, 0.5042, 0.3885], ["Nb", "9b", 0.1671, 0.334, 0.2224], ["Nb", "9b", 0.1656, 0.3324, 0.4723], ["O", "9b", 0.0033, 0.3152, 0.0234], ["O", "9b", 0.0043, 0.6893, 0.2736], ["O", "9b", 0.003, 0.6896, 0.7733], ["O", "9b", 0.005, 0.1898, 0.2742], ["O", "9b", 0.005, 0.3156, 0.5245], ["O", "9b", 0.0052, 0.8147, 0.0244], ["O", "9b", 0.0052, 0.8161, 0.5238], ["O", "9b", 0.0102, 0.2033, 0.775], ["O", "9b", 0.0151, 0.851, 0.6878], ["O", "9b", 0.0163, 0.1602, 0.4408], ["O", "9b", 0.0173, 0.1612, 0.9404], ["O", "9b", 0.0172, 0.8553, 0.1905], ["O", "9b", 0.1695, 0.0223, 0.1064], ["O", "9b", 0.1713, 0.0227, 0.6066], ["O", "9b", 0.1716, 0.1484, 0.3572], ["O", "9b", 0.172, 0.1489, 0.857]], "relaxed_in": "r²SCAN", "before_relaxation": {"source": "a calculated one from the Materials Project", "space_group": "R3", "cell": {"a": 10.46, "c": 28.274}, "sites": [["Li", "3a", 0, 0, 0], ["Li", "3a", 0, 0, 0.2493], ["Li", "3a", 0, 0, 0.4991], ["Li", "9b", 0.0005, 0.5001, 0.2492], ["Li", "9b", 0.0013, 0.5004, 0.749], ["Li", "9b", 0.0016, 0.5001, 0.9987], ["Li", "9b", 0.1663, 0.3336, 0.8324], ["Nb", "3a", 0, 0, 0.1398], ["Nb", "3a", 0, 0, 0.3901], ["Nb", "3a", 0, 0, 0.6404], ["Nb", "3a", 0, 0, 0.8896], ["Nb", "9b", 0.0012, 0.5006, 0.6402], ["Nb", "9b", 0.0054, 0.5033, 0.3897], ["Nb", "9b", 0.1669, 0.3341, 0.2234], ["Nb", "9b", 0.1666, 0.3339, 0.4733], ["O", "9b", 0.0041, 0.3144, 0.0249], ["O", "9b", 0.0042, 0.6902, 0.275], ["O", "9b", 0.0045, 0.691, 0.7747], ["O", "9b", 0.0046, 0.1906, 0.2754], ["O", "9b", 0.0054, 0.3147, 0.5256], ["O", "9b", 0.0047, 0.814, 0.0255], ["O", "9b", 0.0047, 0.815, 0.5251], ["O", "9b", 0.0083, 0.2027, 0.7758], ["O", "9b", 0.0178, 0.8526, 0.689], ["O", "9b", 0.0189, 0.1609, 0.4419], ["O", "9b", 0.0186, 0.1614, 0.9416], ["O", "9b", 0.0187, 0.8566, 0.192], ["O", "9b", 0.1697, 0.0225, 0.108], ["O", "9b", 0.1713, 0.0238, 0.6081], ["O", "9b", 0.1714, 0.1478, 0.3585], ["O", "9b", 0.1717, 0.1482, 0.8583]]}}, "notes_on_the_results": {"notes": ["Through its 6 O, each Li shares a face with 1 Nb, edges with 3 Nb, and corners with 5 to 6 Li (Li–O–Li 121 to 123°) and 3 Nb. Through its 6 O, each Nb shares a face with 0 to 1 Li, edges with 2 to 3 Li, and corners with 2 to 3 Li and 6 Nb (Nb–O–Nb 138 to 145°).", "Its Fermi level lies less than 0.1 eV below a gap of about 3.9 eV, with 1 hole between them for every 79 atoms. A functional without exact exchange, or a high symmetry, can spread out a carrier that the real crystal traps."]}, "run_times": {"relaxation_and_ground_state": ["The learned potential PET-MAD, first guess at the structure, which DFT may not use (79 atoms): 18 s on 4 vCPUs (Intel Xeon).", "r²SCAN single point, 8 runs (79 atoms): from 28 s (3×3×3 k-mesh, spin-polarised, light settings) to 2.5 min (5×5×5 k-mesh, spin-polarised) on 16 vCPUs (AMD EPYC), summing to 7.7 min.", "r²SCAN single point, 6 runs (79 atoms, light settings): from 31 s (3×3×3 k-mesh) to 7.8 min (3×3×3 k-mesh, spin-polarised) on 4 vCPUs, summing to 18 min.", "r²SCAN single point, 2 runs (spin-polarised, light settings): 4 s (79 atoms, 3×3×3 k-mesh) and 4 s (158 atoms, 16 k-points) on one H100 GPU.", "r²SCAN relaxation, 2 runs (79 atoms, 4×4×4 k-mesh): 87 s (8 steps) and 9.2 min (spin-polarised, 9 steps) on 16 vCPUs (AMD EPYC).", "r²SCAN single point with band energies, 2 runs (79 atoms, 5×5×5 k-mesh, spin-polarised): 4.0 min (bands at 40 k-points) and 5.4 min (bands at 68 k-points) on 16 vCPUs (AMD EPYC).", "Together these used 8.6 vCPU-hours and 8 s of an H100."]}}